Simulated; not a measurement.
{"formula": "Ti2CuSb3", "space_group": "P-4m2", "property": "band gap", "method": {"name": "HSE06, without phonons or spin–orbit coupling", "program": "dft", "known_error": "In our tests HSE06 closed several narrow gaps, of up to 0.3 eV, and an optical one of 0.75 eV. A zero can also be false where the real crystal has a lower symmetry."}, "caution": "Some of these results are doubtful; see the notes after them.", "values": {"band_gap_eV": 0.0}, "structure": {"cell": {"a": 3.781, "c": 8.286}, "sites": [["Ti", "2g", 0, 0.5, 0.263], ["Cu", "1a", 0, 0, 0], ["Sb", "1b", 0.5, 0.5, 0], ["Sb", "2g", 0, 0.5, 0.625]], "relaxed_in": "r²SCAN", "starting_structure": "a calculated one from the Materials Project"}, "ground_state": {"method": "r²SCAN", "program": "dft", "energy_above_hull_meV_per_atom": 71, "band_gap_eV": 0.0, "band_gap_with_spin_orbit_eV": 0.0, "magnetic_order": "ferromagnetic", "kind_of_order_is_decided_in_this_method": false}, "notes_on_the_results": {"notes": ["HSE06 loses the moments that r²SCAN has, so its result is for a state without any.", "The remaining notes are on the crystal's structure and ground state.", "The magnetic order is undecided, since the lowest states are too close to rank with confidence. DFT often gives a metal weak moments that the real one lacks, so this one's may not be real."]}, "run_times": {"this_property": ["HSE06 single point with band energies (6 atoms, 128 k-points, bands at 6 k-points, spin-polarised): 3.0 min on 16 vCPUs (AMD EPYC)."]}}